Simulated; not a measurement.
{"formula": "Si", "space_group": "P6/mmm", "property": "band gap", "method": {"name": "HSE06, without phonons or spin–orbit coupling, but for the values that name the coupling", "program": "dft", "known_error": "In our tests on 150 semiconductors to which it gave 1 to 4 eV, HSE06 missed the measured gap by 0.3 eV on average, and was up to about 1 eV too narrow in ionic ones."}, "notes": ["HSE06's band edges were sought on its k-mesh, at points where the ground state's bands lie at or near their edges, and where its own levels pointed to a narrower gap. So a place that symmetry doesn't fix is usually taken from those bands, and is only rough.", "Coordinates of k are in the reciprocal axes of the conventional cell."], "caution": "The crystal's structure or ground state is in some doubt; see the notes after the results.", "values": {"band_gap_eV": 1.68, "gap_type": "indirect", "valence_top_at": "Γ", "conduction_bottom_at": "A", "least_direct_gap_eV": 1.76, "least_direct_gap_at": "near k = (0, 0, 0.42)", "band_gap_with_spin_orbit_eV": 1.68}, "measured": ["Measured on Si (Fd-3m): band gap 1.11 eV (298 K).", "Measured on Si (phase not stated): band gap 1.12 eV (298 K, indirect, bulk).", "Measured on Si (phase not stated): band gap 1.1 eV (indirect, bulk).", "Measured on Si (diamond, Fd-3m): smallest direct gap 3.4 eV (approximate).", "Measured on Si (Fd-3m): smallest direct gap 3.4 eV (300 K).", "Measured on Si (phase not stated): smallest direct gap 3.4 eV (4.2 K, at Γ point)."], "structure": {"cell": {"a": 10.179, "c": 10.341}, "sites": [["Si", "4h", "1/3", "2/3", 0.3877], ["Si", "6j", 0.2421, 0, 0], ["Si", "6m", 0.1325, 0.265, 0.5], ["Si", "12n", 0.3805, 0, 0.1867], ["Si", "12o", 0.2094, 0.4188, 0.3121]], "relaxed_in": "r²SCAN", "starting_structure": "a calculated one from the Alexandria database"}, "ground_state": {"method": "r²SCAN", "program": "dft", "energy_above_hull_meV_per_atom": 111, "band_gap_eV": 1.21, "magnetic_order": "none"}, "notes_on_the_results": {"notes": ["Spin–orbit coupling doesn't change the gap in r²SCAN on this structure, and so is taken not to change HSE06's.", "The remaining notes are on the crystal's structure and ground state.", "Another structure of this formula, a measured one (COD 4104917) in space group Fd-3m, lies 111 meV per atom below the crystal."]}, "run_times": {"this_property": ["HSE06 single point with band energies (40 atoms, 2×2×2 k-mesh, bands at 3 k-points): 23 s on 32 vCPUs (AMD EPYC).", "r²SCAN+SOC single point with band energies (40 atoms, 3×3×3 k-mesh, with a search for the band edges over many further k-points): 24 s on 16 vCPUs (AMD EPYC).", "Together these used 19 vCPU-minutes.", "Of these, the runs added for a study of the band edges with spin–orbit coupling (methods run: r²SCAN+SOC) used 6.4 vCPU-minutes.", "A calculation may also rest on runs that weren't added for it."]}}